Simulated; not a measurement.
{"formula": "MgHgO2", "space_group": "R-3m", "property": "point defect", "of": {"defect": "O vacancy"}, "method": {"name": "HSE06 supercell at one k-point, with the atoms held where r²SCAN left them after a search in PBEsol, and corrected for its size", "program": "VASP 6.6.1, with our DFT code for the band gap and the permittivities, and pydefect 0.10.1 for the correction", "known_error": "Seven anion vacancies' levels were 0.5 eV from measured ones on average."}, "notes": ["Charges from +2 to 0 were calculated, in a supercell of 64 atoms whose images lie 9.5 Å apart. There, at one mean-value k-point, away from Γ, VASP relaxed six defect structures with PBEsol, and then, with r²SCAN, the best at each charge that the defect held. A relaxation stops, often at its first step in the second functional, once it is predicted to gain under 4 meV more in the first or 8 meV in the second, and that gain is counted. One that runs out of steps may have up to 50 meV left. The size correction (after Kumagai and Oba) uses a static permittivity of 7.3 to 9.9 by axis.", "The remaining notes are on the crystal's structure and ground state.", "The gap in r²SCAN is typically 20 to 30% too narrow, by our tests.", "With spin–orbit coupling a gap in r²SCAN is usually too narrow, so it needn't be nearer the real one than the gap without."], "caution": "Some of these results are doubtful; see the notes after them.", "structure": {"cell": {"a": 3.199, "c": 18.042}, "sites": [["Mg", "3a", 0, 0, 0], ["Hg", "3b", 0, 0, 0.5], ["O", "6c", 0, 0, 0.3905]], "relaxed_in": "r²SCAN", "starting_structure": "a calculated one, made by putting other elements into a structure from the Materials Project or the Crystallography Open Database and relaxing it with the learned potential PET-OMat"}, "values": {"host_band_gap_eV": 3.21, "stable_charges": [1, 0], "further_charges_may_be_stable": true, "transition_levels": [{"charges": "+1/0", "above_valence_band_eV": 1.41, "below_conduction_band_eV": 1.8}]}, "ground_state": {"method": "r²SCAN", "program": "our DFT code", "energy_above_hull_meV_per_atom": 0, "magnetic_order": "none"}, "notes_on_the_results": {"notes": ["VASP then ran HSE06 on three of the defect's structures and on the perfect cell, with the atoms held. Those are the states that were stable in r²SCAN or might become so, and the hybrid hasn't tested any other charge. The valence-band top is the perfect cell's highest level, moved by r²SCAN's step from its k-point to the true top, and the gap of 3.2 eV is HSE06's by our DFT code. These values leave out spin–orbit coupling, which narrows the ground state's gap by 0.13 eV.", "As the Fermi level rises through the gap, the defect's charge goes from +1 to 0. (+1/0) lies 1.41 eV above the valence-band top and 1.80 eV below the conduction-band bottom. No negative state was found to be stable in the gap.", "Counting from the valence-band top, the study from r²SCAN's energies, in the same gap, has (+2/+1) at 0.03 eV; (+1/0) at 1.41 eV.", "At a charge of +1, with one unpaired electron and 78% of the atoms' spin on one O and one Hg, its nearest Hg (at first 1.98 Å away) moves about 0.1 Å inwards, and its 3 nearest Mg (at first 2.12 Å away) move about 0.2 Å outwards. At a charge of 0, its nearest Hg (at first 1.98 Å away) moves about 0.3 Å inwards, and its 3 nearest Mg (at first 2.12 Å away) move about 0.15 Å outwards.", "No run was made at a negative charge, since the search stops where PBEsol shows no level of the defect's own for more electrons, so such a state isn't ruled out.", "HSE06 often makes so wide a gap too narrow, by a few tenths of an eV or, in the widest, by over 2 eV, so levels may lie further from one edge or both than is given, and one just inside the true gap may be missed."]}, "run_times": {"this_property": ["Our DFT code, r²SCAN single point (4 atoms, 196 k-points): 3 s on 4 vCPUs (AMD EPYC 9R45).", "Our DFT code, HSE06 single point with band energies (4 atoms, 196 k-points, bands at 3 k-points): 15 s on 16 vCPUs (Intel Xeon).", "Our DFT code, r²SCAN single point with band energies (4 atoms, 432 k-points, bands at 4 k-points): 4 s on 4 vCPUs (Intel Xeon 6975P-C).", "Our DFT code, r²SCAN DFPT Γ-point phonons, permittivity and Born charges with their ground state (4 atoms, 338 k-points, further k-points of its own for the field's response): 25 s on 4 vCPUs (Intel Xeon 6975P-C).", "pydefect, finite-size charge corrections, 8 runs: 2 to 3 s each on 4 vCPUs, summing to 19 s.", "Its runs, timed or not, include those on the perfect crystal, and the semilocal search for the defect's structures."]}}